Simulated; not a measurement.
{"material": "A monolayer of GeSe, of SnS's type, at +1% biaxial strain", "series": ["A monolayer of GeSe: the biaxial strain changes"], "method": "Plane-wave PAW DFT in VASP, with static nuclei and a dipole correction, for a free-standing layer. It's relaxed in r²SCAN+rVV10 at 600 eV and 10×10 k-points, and everything is relaxed again in each of r²SCAN, PBEsol and LDA. The strain is from each method's own relaxed lattice (positive is tensile), and is held. No larger cell was tried, so an antipolar or other form could lie lower. HSE06 gives single points on the r²SCAN+rVV10 structures, at 350 eV and 8×8 k-points. Levels are generalised Kohn–Sham ones, on the mesh and the lines of symmetry, or for HSE06 on its mesh and at the main method's edges and valleys. Spin–orbit coupling is left out unless it's named, and starts with spin were tried in r²SCAN+rVV10. The layer's type of structure is assumed, and it may never have been made in that form. The polar form is tested by shaking it and relaxing it again without symmetry, in one cell. A reversal is the same in every cell, on the polar form's lattice. Its path is a climbing-image elastic band without symmetry, by way of the lowest of several forms that lie midway between the polarities. Any other of those that lies under that band's top gets a band too, and the lowest top, to within 1%, is the barrier. It's tested for a lower way beside it, by its curvatures or, if it's a midway form, by a shake. HSE06's barrier is only the highest of its energies at the summits and wells of r²SCAN+rVV10's path, and not its own saddle's. Real layers switch by nuclei and moving walls, so the barrier gives no coercive field or Curie temperature. The FFT grids are set by hand, so that compared runs share them, and VASP warns wherever one is under its accurate size.", "definitions": "The layer has two puckered planes, in a rectangular cell of 4 atoms. Its polar shift is the metals' along x (armchair), against the chalcogens that they face across the layer. The polarisation is the dipole per area, from Berry phases on the straight way from no shift, and the effective charge is a metal's share of that dipole over the shift. The barrier is the top of the path over the polar form, with that form's lattice held.", "known_errors": ["Against measurements, r²SCAN+rVV10's mean absolute error, as a share of their mean, is 0.4% for lattice constants (16 values; 8% in changes between like cases, with 15 of 16 the right way; mark met); 21% for polar displacements in the types of NbOI₂ and CuInP₂S₆ (8 values, mostly too low; 33% in changes between like cases, with 5 of 5 the right way; mark missed); 5% for the metals' pairing in NbOI₂'s type (3 values, mostly too high; 16% in changes between like cases, with 3 of 3 the right way; mark met); and it's right on whether one cell is polar, antipolar or centred for 17 of 17 compounds (mark met). The marks are our own, and were set beforehand. Nearly all those measurements are of bulk crystals, and some at room temperature. They don't include the lattices of SnS, SnSe, GeS or GeSe, on which the methods differ far more.", "Polarisations and barriers weren't checked against measurements. In an early sample of these monolayers, r²SCAN+rVV10's barriers differ from the RPA's by 4.6% (4 cases, mostly above, and 8% at worst). A barrier depends steeply on the lattice. Repeats with other shakes and four times the search found no lower form, and moved the relaxed barriers by up to 0.2 meV a cell in SnS, GeSe and In₂Se₃, and 2.5 meV (0.9%) in CuInP₂S₆.", "In an early sample, Quantum ESPRESSO differs from VASP by 0.1% (2 cases, mostly below, and 0.8% at worst) in the polarisation, and 3.0% (2 cases, and 47% at worst) in the barrier. Each such percentage is the sum of the differences' sizes over the sum of the values'. A later case can differ by more than the sample's worst.", "Band edges and gaps weren't checked against measurements. These methods' gaps, HSE06's included, are usually under a free layer's quasiparticle gap."], "doubts": ["Some of these results are doubtful; see the notes after them."], "verdict": {"r²SCAN+rVV10": "The polar form is a local minimum.", "r²SCAN": "The polar form is a local minimum.", "PBEsol": "The polar form is a local minimum.", "LDA": "The polar form is a local minimum.", "methods_agree_on_whether_it_has_a_stable_polar_form": "yes", "lower_forms": "Another form, listed below or met on the path of reversal, lies under it by at least 60 meV a cell in r²SCAN+rVV10 and 31 meV a cell in r²SCAN."}, "form_relaxed_from_a_polar_start": {"r²SCAN+rVV10": {"lattice_A": [4.662, 3.81], "thickness_A": 2.59, "polar_shift_A": 0.606}, "r²SCAN": {"lattice_A": [4.8, 3.79], "thickness_A": 2.61, "polar_shift_A": 0.678}, "PBEsol": {"lattice_A": [4.111, 3.983], "thickness_A": 2.62, "polar_shift_A": 0.28}, "LDA": {"lattice_A": [4.066, 3.952], "thickness_A": 2.6, "polar_shift_A": 0.266}, "r²SCAN+rVV10_bonds_A": ["Ge: 1 Se at 2.52, 2 Se at 2.57, 2 Se at 3.50"], "tension_along_x_and_y_N_per_m": {"r²SCAN+rVV10": [0.36, 0.65], "r²SCAN": [0.3, 0.6], "PBEsol": [0.51, 0.77], "LDA": [0.58, 0.84]}, "polarisation_pC_per_m": {"r²SCAN+rVV10": 488.0, "r²SCAN": 506.0, "PBEsol": 300.0, "LDA": 300.0, "HSE06": 483.0}, "effective_charge_e": {"r²SCAN+rVV10": 4.5, "r²SCAN": 4.2, "PBEsol": 5.5, "LDA": 5.6, "HSE06": 4.4}, "gap_eV": {"r²SCAN+rVV10": 1.736, "r²SCAN": 1.944, "PBEsol": 0.978, "PBEsol with spin–orbit coupling": 0.969, "LDA": 0.928, "HSE06": 2.051}, "valence_and_conduction_edges_against_the_vacuum_above_eV": {"r²SCAN+rVV10": [-5.091, -3.354], "r²SCAN": [-5.258, -3.314], "PBEsol": [-4.484, -3.506], "PBEsol with spin–orbit coupling": [-4.479, -3.51], "LDA": [-4.595, -3.667], "HSE06": [-5.236, -3.185]}, "their_places": {"r²SCAN+rVV10": ["0.76 of the way from Γ to X", "0.76 of the way from Γ to Y"], "PBEsol with spin–orbit coupling": ["0.80 of the way from Γ to X", "0.80 of the way from Γ to X"], "HSE06": ["0.76 of the way from Γ to X", "0.76 of the way from Γ to Y"]}}, "other_forms'_energies_on_that_lattice_meV_per_cell": {"with no polar shift": {"r²SCAN+rVV10": 604.09, "r²SCAN": 787.56, "PBEsol": 45.46, "LDA": 41.07, "HSE06": 564.92}, "with the shift turned along y": {"r²SCAN+rVV10": 573.54, "r²SCAN": 746.25, "PBEsol": 29.98, "LDA": 25.8}, "with the cell's two metals shifted opposite ways": {"r²SCAN+rVV10": 220.29, "r²SCAN": 226.62, "PBEsol": "relaxes to no shift", "LDA": "relaxes to no shift"}, "relaxed from a start with the two planes slid opposite ways, and the metals close together between the chalcogens": {"r²SCAN+rVV10": -60.21, "r²SCAN": -31.03, "PBEsol": 118.86, "LDA": 149.19}}, "reversal_with_the_lattice_held": {"barrier_meV_per_cell": {"r²SCAN+rVV10": 414.46, "r²SCAN": 523.29, "PBEsol": 29.98, "LDA": 25.8, "HSE06": 390.04}, "methods_agree_that_the_top_is_above_the_polar_form": "yes", "route": {"r²SCAN+rVV10": "By the form with the cell's two metals shifted opposite ways, with a top on each side of that.", "r²SCAN": "By the form with the cell's two metals shifted opposite ways, with a top on each side of that.", "PBEsol": "By the form with the shift turned along y, which is its top to within 0.5 meV.", "LDA": "By the form with the shift turned along y, which is its top to within 0.5 meV."}, "r²SCAN+rVV10_path": {"note": "The second half is the first one's image.", "distance_over_all_atoms_A": [0.0, 0.19, 0.42, 0.64, 0.94, 1.18], "energy_meV_per_cell": [0.0, 62.5, 296.6, 414.5, 271.4, 220.3], "polar_shift_A": [0.61, 0.52, 0.37, 0.22, 0.04, 0.0], "bonds_at_the_top_A": ["Ge: 1 Se at 2.47, 1 Se at 2.75, 1 Se at 2.89, 1 Se at 3.16, 1 Se at 3.28", "Ge: 1 Se at 2.50, 1 Se at 2.61, 1 Se at 2.64, 1 Se at 3.42, 1 Se at 3.44"], "largest_force_left_at_the_top_eV_per_A": 0.011}}, "r²SCAN+rVV10_structure_relaxed_from_a_polar_start": {"cell_A": [[4.6619, 0.0, 0.0], [0.0, 3.8101, 0.0], [0.0, 0.0, 17.0]], "fractional_positions": {"Ge": "0.1105 0.0000 0.5761; 0.6105 0.5000 0.4239", "Se": "0.4804 0.5000 0.5680; 0.9804 0.0000 0.4320"}}, "notes_on_the_results": {"doubts": ["In PBEsol and LDA the form with slid planes has little or no gap, so its energy depends more on the k-mesh."]}, "run_times": ["r²SCAN+rVV10 relaxation in VASP (4 atoms): 1,174 s on 32 vCPUs (Intel Xeon).", "r²SCAN+rVV10 relaxation in VASP, 8 runs (4 atoms): 215 to 599 s each on 16 vCPUs (AMD EPYC, Intel Xeon).", "r²SCAN+rVV10 single point and bands in VASP (4 atoms): 98 s on 32 vCPUs (AMD EPYC).", "r²SCAN+rVV10 elastic band in VASP, 2 runs (4 atoms): 1,945 to 2,237 s each on 32 vCPUs (AMD EPYC).", "r²SCAN+rVV10 Berry phases in VASP (4 atoms): 794 s on 32 vCPUs (AMD EPYC).", "r²SCAN relaxation in VASP, 8 runs (4 atoms): 289 to 661 s each on 16 vCPUs (AMD EPYC, Intel Xeon).", "r²SCAN single point and bands in VASP (4 atoms): 137 s on 32 vCPUs (AMD EPYC).", "r²SCAN elastic band in VASP (4 atoms): 1,952 s on 32 vCPUs (AMD EPYC).", "r²SCAN Berry phases in VASP (4 atoms): 503 s on 32 vCPUs (AMD EPYC).", "PBEsol relaxation in VASP, 6 runs (4 atoms): 120 to 451 s each on 8 vCPUs (AMD EPYC, Intel Xeon).", "PBEsol single point and bands in VASP (4 atoms): 107 s on 16 vCPUs (AMD EPYC).", "PBEsol single point and bands with spin–orbit coupling in VASP (4 atoms): 298 s on 32 vCPUs (AMD EPYC).", "PBEsol relaxation in VASP, 2 runs (4 atoms): 258 to 283 s each on 16 vCPUs (AMD EPYC, Intel Xeon).", "PBEsol elastic band in VASP (4 atoms): 326 s on 32 vCPUs (AMD EPYC).", "PBEsol Berry phases in VASP (4 atoms): 268 s on 16 vCPUs (AMD EPYC).", "LDA relaxation in VASP, 6 runs (4 atoms): 169 to 400 s each on 8 vCPUs (AMD EPYC, Intel Xeon).", "LDA single point and bands in VASP (4 atoms): 85 s on 16 vCPUs (Intel Xeon).", "LDA relaxation in VASP, 2 runs (4 atoms): 332 to 339 s each on 16 vCPUs (AMD EPYC).", "LDA elastic band in VASP (4 atoms): 263 s on 32 vCPUs (Intel Xeon).", "LDA Berry phases in VASP (4 atoms): 243 s on 16 vCPUs (AMD EPYC).", "HSE06 single point in VASP, 4 runs (4 atoms): 522 to 991 s each on 32 vCPUs (AMD EPYC).", "r²SCAN+rVV10 single points with spin in VASP, 2 runs (4 atoms): 528 to 671 s each on 16 vCPUs (AMD EPYC).", "HSE06 Berry phases in VASP (4 atoms): 776 s on 16 vCPUs (AMD EPYC)."]}